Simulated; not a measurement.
{"material": "amorphous Cu₅₀Hf₅₀", "nominal_atomic_percent": {"Cu": 50.0, "Hf": 50.0}, "how_its_cells_were_made": "The learned potential PET-MAD-S 1.6 cooled 6 melts of about 100 atoms (starting temperature 2000 to 2200 K) at 16 to 18 K/ps, with its pressure corrected to DFT's, to 45% of their starting temperature, and then to 300 K in a few ps. VASP, in r²SCAN at one k-point, without spin, then relaxed each glass's atoms and volume at 0 K. So fast a quench leaves more disorder than a real glass has, and the composition may really crystallise or unmix.", "cell": "Number 5 of 6. One cell's values scatter about the glass's.", "atoms_in_the_cell": {"Cu": 50, "Hf": 50}, "structure": {"method": "A learned potential's quench, relaxed in r²SCAN by VASP.", "cubic_cell_side_angstrom": 11.895, "positions_angstrom": {"Cu": [[2.35, 1.28, 5.15], [0.5, 2.28, 9.1], [4.33, 7.5, 6.47], [7.33, 8.19, 8.96], [3.09, 1.16, 1.13], [3.0, 5.42, 3.85], [11.08, 3.16, 10.99], [8.33, 2.96, 2.58], [6.91, 3.92, 0.77], [6.95, 7.52, 1.75], [4.95, 1.26, 8.45], [0.75, 5.41, 11.77], [4.71, 8.26, 0.79], [6.28, 0.28, 10.22], [8.16, 0.29, 2.36], [4.4, 3.52, 0.43], [8.09, 5.88, 9.37], [11.72, 1.21, 5.2], [4.23, 1.62, 10.79], [11.28, 5.72, 6.82], [8.36, 5.86, 0.75], [5.62, 3.64, 7.43], [9.1, 0.73, 5.37], [11.22, 9.22, 11.08], [1.81, 10.04, 10.13], [6.25, 9.57, 10.89], [4.01, 11.61, 6.77], [7.97, 8.34, 4.21], [0.9, 5.47, 5.01], [2.49, 10.61, 4.86], [2.49, 4.87, 1.49], [1.16, 10.99, 0.5], [6.14, 3.58, 3.16], [7.93, 3.77, 8.15], [2.98, 3.71, 5.63], [11.72, 1.51, 0.96], [1.15, 4.54, 9.48], [2.11, 0.58, 10.51], [2.96, 7.26, 2.29], [2.96, 9.68, 2.31], [6.61, 1.29, 3.8], [6.63, 8.15, 6.3], [7.66, 11.33, 0.05], [8.52, 8.65, 11.49], [0.41, 7.88, 6.94], [4.58, 9.7, 5.58], [9.27, 2.11, 9.38], [9.8, 2.97, 6.78], [8.73, 4.18, 10.92], [3.85, 11.16, 9.27]], "Hf": [[2.61, 9.25, 7.4], [1.74, 8.21, 0.21], [10.15, 10.85, 0.91], [1.0, 7.15, 9.52], [1.32, 0.26, 2.88], [4.42, 11.57, 3.36], [10.43, 4.17, 1.45], [8.95, 9.74, 6.77], [2.42, 5.85, 7.2], [0.24, 9.31, 2.7], [0.38, 6.3, 2.43], [10.41, 4.42, 4.53], [1.66, 0.28, 7.8], [0.64, 3.18, 6.64], [6.36, 6.75, 11.14], [10.67, 7.7, 4.88], [4.08, 10.92, 0.06], [10.51, 0.55, 7.59], [4.98, 5.63, 1.92], [5.31, 5.29, 5.21], [8.28, 6.05, 6.49], [5.97, 10.19, 8.03], [4.9, 1.84, 5.75], [3.96, 8.4, 9.94], [9.61, 7.92, 2.01], [8.77, 10.76, 9.66], [5.29, 8.1, 3.8], [6.84, 11.0, 5.12], [1.81, 2.99, 11.68], [9.9, 7.58, 8.52], [2.13, 7.95, 4.67], [11.62, 9.94, 8.57], [7.42, 0.98, 7.66], [8.87, 1.74, 0.02], [5.47, 6.15, 8.38], [10.34, 1.51, 3.1], [3.75, 2.84, 3.08], [9.61, 10.41, 3.83], [11.39, 0.36, 10.52], [6.14, 3.42, 10.15], [0.92, 3.28, 3.26], [7.87, 5.68, 3.49], [3.53, 5.55, 10.74], [10.48, 6.69, 11.29], [0.06, 10.45, 5.66], [10.43, 4.57, 8.88], [6.64, 10.05, 1.91], [5.94, 1.35, 1.14], [7.58, 3.24, 5.4], [3.15, 3.1, 8.57]]}}, "density": {"method": "The volume that VASP's r²SCAN gave after the learned potential's quench.", "known_error": "Against 31 measured amorphous metals it was 3% high on average, and its root-mean-square error in a change was 9%.", "g_per_cm3": 11.9}, "resistivity": {"method": "Calculated by the Kubo–Greenwood formula, in r²SCAN without spin, by our plane-wave PAW DFT code, at 500 eV on a shifted 3×3×3 mesh. The formula's delta function is broadened to a half-width of 0.1 eV at 1/e of its height. The conductivity is averaged over the axes. The structure is VASP's relaxed one, with no thermal motion, so the temperature enters only by the Fermi function. Spin–orbit coupling, localisation beyond the cell, and a real sample's impurities, voids and surfaces are left out.", "known_error": "It narrowly missed our bar on 93 measured amorphous metals with under 40% of Mn, Fe and Co. It was about 10% low on average, and the root-mean-square error of the logarithm was 26% (32% among films), against 53% for one constant. By a split made afterwards, the 71 that are based on transition metals give 21% against 28%, with 83% of clearly different pairs in the right order, where our bar is 85%. All ten that measure over 300 µΩ cm came out at 0.4 to 0.7 of that. Only one of the 93 held nitrogen, and none was a boride or phosphide of an early transition metal.", "at_300_k_microohm_cm": 194.0, "at_other_broadenings_microohm_cm": {"0.05 eV": 209.0, "0.2 eV": 182.0, "0.4 eV": 176.0}, "notes_on_the_results": {"cautions": ["Among the checked alloys that were calculated at 100 to 200 µΩ cm, one constant did as well as this method (22%), so a small difference from another such alloy may not be real."]}}, "density_of_states": {"method": "Our sums over the same levels, in r²SCAN without spin, by our plane-wave PAW DFT code, each broadened by exp(−x²/s²) with s = 0.15 eV, and counting both spins.", "known_error": "It wasn't checked against measurements. A measured Sommerfeld coefficient is larger than the bare one, by the electrons' coupling to vibrations and spins.", "at_the_fermi_level_per_ev_and_atom": 0.7}, "run_times": ["r²SCAN ground state and Kubo–Greenwood sums in our DFT code (100 atoms): 539 s on 16 vCPUs (AMD EPYC)."]}